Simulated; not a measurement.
{"formula": "BaTiTeO6", "space_group": "P-31c", "property": "phonon spectrum", "method": {"name": "harmonic phonons by finite displacements in r²SCAN", "program": "The DFT code for the forces and phonopy 4.13 for the interpolation, with our own scripts for the force constants and sums", "known_error": "In our tests of r²SCAN on insulators without moments, the highest optical frequency at Γ, without any longitudinal shift, was typically 1.3% from the measured one (91 crystals) and the entropy at 298 K 1.2% (62), with nine in ten within about 6 and 4%, but one soft polar mode was 30% too low."}, "notes": ["The force constants are from frozen waves at 4 distinct wavevectors, on a superlattice that is at least 10 Å across.", "The LO–TO splitting is from Born charges and ε∞ found by perturbation theory with r²SCAN.", "The optical frequencies at Γ are without the shift of the longitudinal modes.", "The sums over the modes are given whether or not the crystal survives to each temperature, and leave out anharmonicity and thermal expansion.", "An instability between the calculated wavevectors could be missed, as could a weak one to a uniform strain.", "The Debye temperature is that of a Debye spectrum with the same mean frequency, and can lie far from the usual one, which rests on the sound waves.", "The dispersion's lines are in the reciprocal axes of the conventional cell, and run from Γ up to the wave that doubles the primitive cell. A point with * is interpolated, which is least sure for the lowest branches, and can make a real mode imaginary. At ζ = 0 the longitudinal modes have their shift for that direction.", "The values leave out spin–orbit coupling.", "The remaining notes are on the crystal's structure and ground state.", "In a wide-gap oxide of Ti, V, Nb, Ta, Mo or W, the gap in r²SCAN is typically 0 to 15% below the measured edge of absorption, by our tests."], "values": {"has_imaginary_modes": false, "highest_frequency_cm-1": 723, "optical_frequencies_at_gamma_cm-1": [61, 61, 75, 75, 93, 93, 97, 103, 142, 146, 148, 185, 185, 196, 196, 242, 250, 261, 273, 317, 317, 321, 321, 365, 365, 365, 365, 423, 423, 432, 432, 487, 487, 490, 490, 551, 561, 561, 571, 571, 571, 618, 661, 662, 668, 668, 674, 674, 693, 693, 704], "highest_longitudinal_frequency_at_gamma_cm-1": 723, "frequencies_at_zone_boundary_cm-1": {"M": [34, 55, 60, 65, 79, 79, 97, 101, 119, 126, 130, 142, 191, 192, 197, 200, 223, 229, 232, 241, 248, 252, 289, 289, 299, 301, 366, 369, 371, 374, 448, 451, 455, 468, 484, 486, 531, 537, 561, 570, 592, 606, 607, 609, 614, 628, 658, 661, 671, 684, 695, 696, 701, 714], "A": [37, 37, 37, 37, 64, 64, 88, 88, 88, 88, 141, 141, 154, 154, 190, 190, 190, 190, 249, 249, 268, 268, 319, 319, 319, 319, 365, 365, 365, 365, 427, 427, 427, 427, 489, 489, 489, 489, 566, 566, 566, 566, 572, 572, 661, 661, 671, 671, 671, 671, 693, 693, 705, 705], "L": [52, 52, 66, 66, 70, 70, 99, 99, 123, 123, 137, 137, 191, 191, 198, 198, 226, 226, 235, 235, 251, 251, 288, 288, 300, 300, 368, 368, 371, 371, 449, 449, 462, 462, 485, 485, 536, 536, 566, 566, 592, 592, 607, 607, 626, 626, 659, 659, 677, 677, 697, 697, 706, 706]}, "dispersion_cm-1": {"(ζ, 0, 0)": {"ζ = 0": [0, 0, 0, 61, 61, 75, 75, 93, 97, 103, 104, 142, 146, 148, 185, 186, 196, 196, 242, 250, 261, 273, 317, 321, 321, 344, 365, 365, 365, 375, 423, 432, 432, 457, 487, 490, 490, 550, 551, 561, 571, 571, 571, 618, 642, 661, 662, 668, 674, 674, 693, 693, 704, 723], "ζ = 1/4*": [34, 46, 58, 74, 74, 77, 83, 94, 101, 105, 133, 146, 146, 149, 196, 197, 201, 209, 248, 249, 251, 260, 301, 306, 327, 332, 368, 369, 370, 372, 432, 437, 448, 463, 488, 489, 540, 546, 547, 558, 579, 585, 588, 612, 638, 646, 660, 662, 673, 681, 688, 697, 699, 718], "ζ = 1/2": [34, 55, 60, 65, 79, 79, 97, 101, 119, 126, 130, 142, 191, 192, 197, 200, 223, 229, 232, 241, 248, 252, 289, 289, 299, 301, 366, 369, 371, 374, 448, 451, 455, 468, 484, 486, 531, 537, 561, 570, 592, 606, 607, 609, 614, 628, 658, 661, 671, 684, 695, 696, 701, 714]}, "(ζ, ζ, 0)": {"ζ = 0": [0, 0, 0, 61, 61, 75, 75, 93, 97, 103, 104, 142, 146, 148, 185, 186, 196, 196, 242, 250, 261, 273, 317, 321, 321, 344, 365, 365, 365, 375, 423, 432, 432, 457, 487, 490, 490, 550, 551, 561, 571, 571, 571, 618, 642, 661, 662, 668, 674, 674, 693, 693, 704, 723], "ζ = 1/3*": [63, 63, 68, 68, 102, 106, 109, 109, 121, 121, 135, 136, 196, 196, 197, 197, 208, 208, 233, 233, 242, 242, 302, 302, 323, 326, 332, 332, 379, 380, 450, 452, 452, 454, 493, 500, 528, 528, 584, 587, 587, 596, 597, 597, 621, 621, 661, 661, 685, 688, 693, 693, 700, 700], "ζ = 1/2": [34, 55, 60, 65, 79, 79, 97, 101, 119, 126, 130, 142, 191, 192, 197, 200, 223, 229, 232, 241, 248, 252, 289, 289, 299, 301, 366, 369, 371, 374, 448, 451, 455, 468, 484, 486, 531, 537, 561, 570, 592, 606, 607, 609, 614, 628, 658, 661, 671, 684, 695, 696, 701, 714]}, "(0, 0, ζ)": {"ζ = 0": [0, 0, 0, 61, 61, 75, 75, 93, 93, 97, 141, 142, 146, 155, 185, 185, 196, 196, 250, 251, 261, 273, 317, 317, 321, 321, 365, 365, 365, 365, 423, 423, 432, 432, 487, 487, 490, 490, 561, 561, 571, 571, 571, 574, 661, 662, 668, 668, 674, 674, 693, 693, 704, 705], "ζ = 1/4*": [19, 19, 34, 53, 53, 81, 81, 87, 92, 92, 141, 141, 150, 155, 186, 186, 194, 194, 249, 250, 264, 272, 317, 317, 320, 320, 365, 365, 365, 365, 424, 424, 430, 430, 487, 487, 490, 490, 562, 562, 569, 569, 572, 573, 661, 661, 669, 669, 674, 674, 693, 693, 704, 705], "ζ = 1/2": [37, 37, 37, 37, 64, 64, 88, 88, 88, 88, 141, 141, 154, 154, 190, 190, 190, 190, 249, 249, 268, 268, 319, 319, 319, 319, 365, 365, 365, 365, 427, 427, 427, 427, 489, 489, 489, 489, 566, 566, 566, 566, 572, 572, 661, 661, 671, 671, 671, 671, 693, 693, 705, 705]}}, "density_of_states": {"bin_width_cm-1": 40, "percent_of_modes": [1, 9, 9, 5, 6, 5, 6, 5, 4, 6, 2, 6, 4, 5, 7, 5, 7, 9, 0]}, "mean_frequency_cm-1": 371, "mean_frequency_by_element_cm-1": {"Ba": 90, "Ti": 315, "Te": 246, "O": 448}, "debye_temperature_of_the_mean_frequency_K": 711, "widest_gap_cm-1": 37, "branch_groups": [{"branches": 22, "range_cm-1": [0, 273], "kinetic_energy_percent": {"O": 44, "Ba": 27, "Te": 18, "Ti": 10}}, {"branches": 8, "range_cm-1": [288, 386], "kinetic_energy_percent": {"O": 59, "Ti": 30}}, {"branches": 4, "range_cm-1": [423, 468], "kinetic_energy_percent": {"O": 88}}, {"branches": 20, "range_cm-1": [484, 723], "kinetic_energy_percent": {"O": 90}}], "zero_point_energy_meV_per_atom": 68.9, "vibrational_free_energy_meV_per_atom": {"50 K": 69, "100 K": 66, "200 K": 56, "298 K": 39, "600 K": -50, "1000 K": -222}, "vibrational_entropy_J_per_K_mol_atoms": {"50 K": 2.1, "100 K": 6.0, "200 K": 13.7, "298 K": 20.4, "600 K": 35.1, "1000 K": 47.2}, "isochoric_heat_capacity_J_per_K_mol_atoms": {"50 K": 3.8, "100 K": 8.0, "200 K": 14.6, "298 K": 18.6, "600 K": 22.9, "1000 K": 24.2}, "isochoric_specific_heat_at_298_K_J_per_g_K": 0.409, "mean_on_site_force_constant_N_per_m": {"Ba": 82, "Ti": 360, "Te": 734, "O": 224}, "rms_displacement_along_one_axis_at_298_K_Å": {"Ba": 0.099, "Ti": 0.085, "Te": 0.073, "O": 0.098}, "rms_displacement_along_one_axis_at_0_K_Å": {"Ba": 0.04, "Ti": 0.042, "Te": 0.031, "O": 0.058}, "rms_displacement_by_axis_at_298_K_Å": {"Ba": {"c": 0.08, "perpendicular to c": 0.108}, "Ti": {"c": 0.106, "perpendicular to c": 0.073}, "Te": {"c": 0.081, "perpendicular to c": 0.069}, "O": {"c": 0.1, "perpendicular to c": 0.097}}}, "structure": {"cell": {"a": 5.233, "c": 11.494}, "sites": [["Ba", "2b", 0, 0, 0], ["Ti", "2c", "1/3", "2/3", 0.25], ["Te", "2d", "2/3", "1/3", 0.25], ["O", "12i", 0.0058, 0.3938, 0.6548]], "relaxed_in": "r²SCAN", "starting_structure": "a calculated one from the Alexandria database"}, "ground_state": {"method": "r²SCAN", "program": "dft", "energy_above_hull_meV_per_atom": 0, "magnetic_order": "none"}, "notes_on_the_results": {"notes": ["The zone's boundary is listed only where a wave doubles the cell. The softest mode there has 59% of its kinetic energy on Ba, 18% on O and 14% on Te, and moves the atoms mostly perpendicular to c. Ba moves furthest."]}, "run_times": {"this_property": ["r²SCAN single point (18 atoms, 96 k-points): 28 s on 4 vCPUs (AMD EPYC).", "r²SCAN single point, 47 runs: from 11 s (18 atoms, 96 k-points) to 39 s (36 atoms, 48 k-points) on 16 vCPUs (AMD EPYC), summing to 19 min.", "r²SCAN DFPT permittivity and Born charges with their ground state (18 atoms, 48 k-points, further k-points of its own for the field's response): 18 s on 16 vCPUs (AMD EPYC).", "phonopy, phonon spectrum and thermal properties from given force constants (18 atoms): 12 s on 4 vCPUs (Intel Xeon).", "phonopy, phonon density of states from given force constants (18 atoms): 5 s on 4 vCPUs (Intel Xeon).", "phonopy, phonon dispersion from given force constants (18 atoms): 2 s on 4 vCPUs (Intel Xeon).", "Together these used 5.1 vCPU-hours."]}}